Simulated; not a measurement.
{"fragment": "SiHI2", "formula": "SiHI2", "covered_by": "F*, 18 in the cell, or 14.5 a nm²", "face": "tetragonal MoSi₂(112)", "about": "Part of a network of reactions for the thermal atomic layer deposition of MoSi2 on itself. The slab was cut from the crystal at rev-vdW-DF2's lattice (a = 3.215, c = 7.867 Å), and is 8.3 Å thick, with its lowest 57% of atoms held and Si outermost. In rev-vdW-DF2 it had the lowest surface energy of 19 endings of 9 low-index faces that aren't polar, each in its smallest cell, at chemical potentials midway between those of the film's equilibria with its two neighbouring solids. In rev-vdW-DF2's tests of this slab with Cl, CO and an adatom, a finer k-mesh than the energies' moved an energy of adsorption by up to 0.02 eV (1.8%), a wider cell (where the site was the same) by 0.03 eV (2.3%), and more held layers by 0.09 eV (7.4%), where the percentages are of those energies' mean size. Its outer atoms shift off their symmetric places, in patterns that lie within 0.02 eV a cell of one another. The film is taken to be this form of the crystal, though it may grow in another, or be amorphous.", "method": "Plane-wave PAW DFT in our DFT code. rev-vdW-DF2 made the structures and vibrations, from starts that learned potentials proposed, and r²SCAN+rVV10, optB88-vdW and RPBE are single points on those structures. optB88-vdW is close kin to rev-vdW-DF2, so their agreement shows little. RPBE has no dispersion, so it binds large fragments too weakly, to the slab and to each other. A star marks what is adsorbed. Energies are electronic, with no zero-point energy unless they say so. PET-MAD ran with D3 dispersion. The slab is Mo24Si60, with its lowest 48 atoms held, in a cell of 1.24 nm² by 25 Å, with a dipole correction. Its k-mesh is 2×2 shifted for structures and 3×3 for energies, which are extrapolated from a Gaussian smearing of 0.2 eV. Each energy had a search for lower electronic states. rev-vdW-DF2's also tested for a magnet, and the other methods have spin only where it found one. In a bond or a structure the slab's atoms are marked (s) and the layer's (l), and z is from the slab's highest atom under the layer alone. Atoms count as bonded within 1.22 times the sum of their covalent radii plus 0.1 Å, and hollows of different stacking aren't told apart. Wavenumbers are with the slab held still, so by the reduced mass the stretch of a bond to one of its atoms is too low, by up to about half where that atom is much the lighter. The layer is held still too, so the stretch of a heavy atom's bond to one of its light atoms can be several times too low. The layer's copies are spectators, and whatever the equation names is added to them. Every structure has that same count, which stay whole on the slab but are arranged anew, and its energy is taken against the layer alone, as its own search arranged it, which needn't be the lowest way. What is added can squeeze the spectators into the rest of a small cell, which can cost more than on a wide face at this coverage. Only a metal atom that is added, bare or in a complex, may bond to spectators, and not if one of its ligands is their like. Any other bond to one counts as another species, and so as another step. Whether such a layer would form, or last at a process's temperature, isn't tested here.", "the_layer_alone_in_rev-vdW-DF2": {"copies_by_their_bonds": {"F to 1 Si": 13, "F to 1 Mo and 1 Si": 3, "F to 2 Si": 2}, "it_rebuilds_the_face": "It moves atoms of the slab by up to about 1.5 Å."}, "known_errors": ["Against 9 binding energies of H, O and small molecules on Ru, Rh and Ir, derived from measurements, the mean absolute error was 0.33 eV (29% of the mean size) in rev-vdW-DF2, 0.49 (43%) in r²SCAN+rVV10, 0.33 (29%) in optB88-vdW and 0.29 (25%) in RPBE. In rev-vdW-DF2, all of them were too strong. RPBE's error is mostly that of NH₃ and two alkanes, which it binds too weakly or not at all. In rev-vdW-DF2, 7 differences between them of over 0.2 eV (0.61 on average) were 25% off, and 100% had the right sign. So rev-vdW-DF2 missed our pass mark (0.2 eV and 25%, with differences under 50% off and 85% right in sign). Trends between faces are barely tested. No measured case had a halogen, a precursor or a large ligand, or was on Mo or a compound.", "That check is of clean faces. Among spectators only two values were checked, water's binding among O on Ru and CO's barrier to burning among O on Rh (with 0.44 of a layer, against the measured 0.5), and the mean absolute error was 0.18 eV (20% of the mean size) in rev-vdW-DF2, 0.33 (37%) in r²SCAN+rVV10, 0.18 (21%) in optB88-vdW and 0.27 (30%) in RPBE. These are too few for a pass.", "A lower arrangement may exist. A fragment that is no step's reactant has seldom had such a start.", "Of 161 random states and tops on covered faces, a search twice as long from another seed found one lower by over 0.1 eV for 29 (18%), by 1.12 eV at most, and only a higher one for 25. It found one for 1 of the 2 that had none.", "In 14 random cases with no spin in the narrower cells, VASP's r²SCAN+rVV10 gave the saddles' heights over their two ends within 0.008 eV of this program's on average (1.0% of their mean size), and 0.04 eV at worst."], "search": "The learned potential PET-MAD relaxed 124 starts, and then 96 changes to the lowest. Some were set aside, as one of the slab's atoms left its site (33 starts); it bonded to a spectator (18 starts); a spectator rose out of contact with the slab (10 starts). Another learned potential relaxed the lowest again. DFT relaxed 3 of the proposed structures.", "reaction": "2 HI(g) + SiH4(g) → SiHI2* + 2.5 H2(g)", "its_energy_eV": {"covered": {"rev-vdW-DF2": -1.63, "r²SCAN+rVV10": -2.02, "optB88-vdW": -1.82, "RPBE": 0.04, "range": "2.06 eV, 150% of their mean size (0.39 eV without RPBE)", "signs": "differ, but only by RPBE's"}, "clean": {"rev-vdW-DF2": -2.67, "r²SCAN+rVV10": -2.79, "optB88-vdW": -2.77, "RPBE": -1.76}}, "rise_from_the_clean_face_eV": {"rev-vdW-DF2": 1.04, "r²SCAN+rVV10": 0.78, "optB88-vdW": 0.95, "RPBE": 1.8, "range": "1.02 eV, 89% of their mean size (0.26 eV without RPBE)", "signs": "agree"}, "in_rev-vdW-DF2": {"bonded": "Si to 1 Si", "bonded_on_the_clean_face": "Si to 1 Si", "bonds_to_the_slab_Å": {"Si2–Si(s)": [2.44]}, "own_bonds_Å": {"I1–Si2": 2.44, "Si2–H3": 1.48, "Si2–I4": 2.5}, "bader_charge_e": 0.23, "bader_charges_e": {"I1": -0.4, "Si2": 1.57, "H3": -0.58, "I4": -0.36}, "work_function_eV": {"the_layer_alone": 6.87, "with_it": 6.11}, "wavenumbers_cm-1": "25 40 51 54 60 99 226 318 393 602 772 2217", "to_the_nearest_spectators_Å": ["Si2–F(l) 3.02", "I1–F(l) 3.20", "I4–F(l) 3.28"], "structure_Å": "I1 0.00 0.00 3.40; Si2 -1.00 1.72 1.98; H3 -0.55 2.98 2.60; I4 -3.49 1.67 2.12; Si(s) -0.75 1.76 -0.45; F(l) -0.98 4.58 1.03; F(l) -0.81 -1.66 0.78; F(l) -3.19 -0.75 -0.06"}, "doubts": ["Some of these results are doubtful; see the notes after them."], "notes_on_the_results": {"doubts": ["SiHI2*, with the layer, moves an atom of the slab by about 1.49 Å, so it doesn't simply lie on the face as that was cut.", "In rev-vdW-DF2 1 of 3 starts of SiHI2* didn't stay as they were. The lowest of those moved an atom of the surface by 2.1 Å, 0.31 eV above the given state.", "In rev-vdW-DF2 1 of 5 starts of SiHI2* on the clean face didn't stay as they were. The lowest of those became SiHI* + I*, 0.23 eV below the given state, which may be short-lived."]}, "run_times": ["a search for a fragment's layers with the learned potential PET-MAD (113 atoms): 2,383 s on 16 vCPUs (AMD EPYC).", "anneals by molecular dynamics, and relaxations with a learned potential, and not DFT (102 atoms): 85 s on one shared H100.", "relaxations with a learned potential, and not DFT, 2 runs (102 to 106 atoms): 2 to 3 s each on one shared H100.", "rev-vdW-DF2 relaxation of a slab in our DFT code, 8 runs (102 to 106 atoms): 80 to 286 s each on 16 vCPUs (AMD EPYC, Intel Xeon).", "rev-vdW-DF2 single point on a slab in our DFT code, with a search for lower electronic states, 3 runs (102 to 106 atoms): 19 to 1,560 s each on 16 vCPUs (AMD EPYC, Intel Xeon).", "a search for a fragment's poses with the learned potential PET-MAD (88 atoms): 358 s on 16 vCPUs (AMD EPYC).", "a search for a fragment's poses among spectators with the learned potential PET-MAD (106 atoms): 1,712 s on 16 vCPUs (Intel Xeon).", "r²SCAN+rVV10 single point on a slab in our DFT code, with a search for lower electronic states, 2 runs (102 to 106 atoms): 132 to 313 s each on 16 vCPUs (AMD EPYC, Intel Xeon).", "optB88-vdW single point on a slab in our DFT code, with a search for lower electronic states, 2 runs (102 to 106 atoms): 37 to 47 s each on 16 vCPUs (AMD EPYC).", "RPBE single point on a slab in our DFT code, with a search for lower electronic states, 2 runs (102 to 106 atoms): 23 to 41 s each on 16 vCPUs (AMD EPYC).", "rev-vdW-DF2 force constants of an adsorbate by finite differences in our DFT code (106 atoms): 347 s on 16 vCPUs (AMD EPYC)."]}